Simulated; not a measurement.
{"formula": "KAuCl2", "space_group": "R-3m", "property": "relaxed structure and formation energy", "method": {"name": "r²SCAN+rVV10", "program": "our DFT code"}, "notes": ["The values with spin–orbit coupling rest on a further run, with no atom moved. All the others leave it out. In our tests on six compounds, our DFT code and VASP differed by 0.01 eV per atom on average in the coupling's effect on the formation energy.", "The hull is built from a list of measured and predicted phases of these elements, in the same method. Most of those were relaxed by a learned potential and then loosely by DFT, which in a few left the potential's cell as it was.", "In our tests the cohesive energies of 22 transition metals missed by 0.4 eV per atom on average, and a compound carries its elements' errors in proportion.", "The formation energy is relative to bcc K, fcc Au and Cl₂ molecules.", "In our tests on compounds of Rh, Ir, Pd, Pt or Au with oxygen or a halogen, the gap in r²SCAN+rVV10 was typically 30 to 50% narrower than HSE06's, which may itself be too wide.", "With spin–orbit coupling a gap in r²SCAN+rVV10 is usually too narrow, so it needn't be nearer the real one than the gap without."], "structure": {"cell": {"a": 5.804, "c": 10.701}, "sites": [["K", "3a", 0, 0, 0], ["Au", "3b", 0, 0, 0.5], ["Cl", "6c", 0, 0, 0.286]], "relaxed_in": "r²SCAN+rVV10", "before_relaxation": {"source": "a calculated one from the Alexandria database", "space_group": "C2/m", "cell": {"a": 8.851, "b": 4.971, "c": 7.308, "beta": 104.4}, "sites": [["K", "2a", 0, 0, 0], ["Au", "2d", 0, 0.5, 0.5], ["Cl", "4i", 0.3691, 0, 0.1872]]}}, "values": {"formation_energy_eV_per_atom": -1.267, "energy_above_hull_meV_per_atom": 79, "cohesive_energy_eV_per_atom": 3.11, "band_gap_eV": 3.18, "gap_is_direct": false, "least_direct_gap_eV": 3.68, "density_g_per_cm3": 4.9, "volume_Å3_per_atom": 26.02, "magnetic_order": "none", "formation_energy_with_spin_orbit_eV_per_atom": -1.249, "band_gap_with_spin_orbit_eV": 3.04, "least_direct_gap_with_spin_orbit_eV": 3.45, "dimensions_of_bonding": 3, "is_polar": false, "nearest_neighbours_Å": {"Au–Cl": 2.29, "K–Cl": 3.06}, "neighbours": {"K": "8 Cl (2 at 3.06 and 6 at 3.39 Å)", "Au": "2 Cl at 2.29 Å (180° apart)", "Cl": "1 Au at 2.29 Å and 4 K (1 at 3.06 and 3 at 3.39 Å)"}, "shortest_distances_of_other_pairs_Å": {"K–Au": 3.8}, "lowest_mixture_of_other_formulas": [{"formula": "KAuCl4", "space_group": "P2_1/c", "share_of_atoms": 0.5, "formation_energy_eV_per_atom": -1.166, "structure_is_from": "the Materials Project"}, {"formula": "KCl", "space_group": "Fm-3m", "share_of_atoms": 0.333, "formation_energy_eV_per_atom": -2.288, "structure_is_from": "the Materials Project"}, {"formula": "Au", "share_of_atoms": 0.167}], "energy_above_that_mixture_meV_per_atom": 79}, "notes_on_the_results": {"notes": ["DFT reaches this structure both by itself and after a learned potential has taken the relaxation's first steps. No distortion of lower symmetry was looked for, except any that an order of spins or orbitals brings, so the crystal may be unstable against one.", "The crystal's relaxation began in space group C2/m with 4 atoms in the primitive cell, and ended within 0.03 Å of the higher symmetry of space group R-3m.", "Another structure of this formula, one from OQMD in space group R-3m too but with its atoms arranged differently, lies 44 meV per atom above the crystal.", "No moments survive from a start with parallel spins.", "The band gap is indirect, from the zone-boundary point k = (0.5, 0, 0.5) to Γ. The least direct gap lies at Γ. Here k is in the reciprocal axes of the conventional cell."], "on_the_method": {"known_error": "On compounds with a large volume per atom in our tests, it missed measured formation enthalpies by 0.06 eV per atom and volumes by 1.7% on average. Its competing phases and elements may have used any of our builds. Put on one zero, their energies agreed within 0.13 meV per atom in nine of ten, but about one magnetic run in fifty ended in another state."}}, "run_times": {"relaxation_and_ground_state": ["The learned potential PET-MAD, first guess at the structure, which DFT may not use (4 atoms): 11 s on 4 vCPUs (AMD EPYC).", "Our DFT code, r²SCAN+rVV10 single point, 3 runs (4 atoms): from 4 s (60 k-points) to 9 s (75 k-points, spin-polarised) on 4 vCPUs (Intel Xeon), summing to 21 s.", "Our DFT code, r²SCAN+rVV10 relaxation, 4 runs (4 atoms): from 6 s (60 k-points, 2 steps) to 40 s (75 k-points, 14 steps) on 4 vCPUs (Intel Xeon), summing to 73 s.", "Our DFT code, r²SCAN+rVV10 relaxation (4 atoms, 384 k-points, 2 steps): 6 s on 16 vCPUs (Intel Xeon).", "Our DFT code, r²SCAN+rVV10 single point with band energies, 3 runs (4 atoms, 105 k-points): from 5 s (bands at 15 k-points) to 11 s (bands at 172 k-points) on 4 vCPUs (Intel Xeon), summing to 22 s.", "Our DFT code, r²SCAN+rVV10+SOC single point with band energies (4 atoms, 60 k-points, bands at 11 k-points): 7 s on 4 vCPUs (Intel Xeon).", "Our DFT code, r²SCAN+rVV10+SOC single point with band energies (4 atoms, 60 k-points, with a search for the band edges over many further k-points): 8 s on 16 vCPUs (Intel Xeon).", "Together these used 13 vCPU-minutes."]}}